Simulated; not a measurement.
{"property": "capture of carriers at a defect's level", "host": "monoclinic HfO₂", "formula": "HfO2", "space_group": "P2_1/c", "defect": "Hg on a site of Hf", "symbol": "Hg_Hf", "level": "(+2/+1)", "series": ["Capture at the levels of Hg_Hf in monoclinic HfO₂", "Capture at the (+2/+1) level of Hg_Hf in monoclinic HfO₂, alone and with a neighbouring defect", "Capture at the (+2/+1) level of defects on a site of Hf in monoclinic HfO₂", "Capture at the (+2/+1) level of Hg on a cation's site, in several hosts"], "method": "Every value is calculated by DFT, and not measured, in our plane-wave PAW DFT code. Each is under its method's name: the screened hybrid HSE06; DD-r²SCAN, which is r²SCAN with a share of 1/ε∞ = 0.22 of unscreened exact exchange; the middle-range hybrid HISS; or plain r²SCAN, whose gap is too narrow. The cell has 144 sites, on r²SCAN's lattice, with one mean-value k-point and smooth cutoffs centred on 510 eV (HSE06 and HISS) and 540 eV (DD-r²SCAN and r²SCAN). Each charge's start came from a search of many sites, shapes and spins in r²SCAN and HSE06. HSE06 relaxed those starts. To find two states that a downhill path joins, one charge's structure is then given the other charge and relaxed. Each method relaxed both states at those spins, and followed each along the line through the minima, with closed shells kept unpolarised. Lower electronic states were searched for at both minima's structures, and not at the other points. The points take a looser SCF tolerance than the default, which moved a test's energy by under 0.2 meV. Where the carrier leaves its orbital on the defect, the difference of the two curves is extended as a straight line. Levels have Kumagai and Oba's correction (Phys. Rev. B 89, 195205), and count from that method's own band edges. The ions beyond the cell are added, as a second vibration that a point charge displaces, to the relaxation energies, Huang–Rhys factors, light, barriers and cross-sections. Cross-sections follow Alkauskas, Yan and Van de Walle (Phys. Rev. B 90, 075202), on each method's anharmonic curves. All take HSE06's electron–phonon coupling with the bands within 26 meV of the edge, uncorrected for the cell's charge, and a point charge's Sommerfeld factor at HSE06's harmonic mean mass. That analysis is by our own code. There is no spin–orbit coupling, dispersion term, vibrational entropy or narrowing of the gap by vibrations.", "lab_check": {"result": "This kind missed most of the marks that were set before it was compared with measurements. Only its levels passed. The figures are HSE06's, mostly for Si, Ge and GaN, and no gate oxide or silicon nitride was checked.", "levels": "Passed in HSE06 and DD-r²SCAN, and missed in the other two. 55 of 57 were found, and missed by 0.13 eV on average (10% of the gap), and by up to 0.67. DD-r²SCAN's missed by 0.13, HISS's by 0.18 and r²SCAN's by 0.28. Differences within a host missed by 0.14 eV, which is 90% of their mean size, though those over 0.2 eV had the right sign in 93% of pairs. The only three in oxides (Ga₂O₃ and ZnO) were all about 0.4 eV too shallow (34 to 71% of their depth). HSE06's gaps of GaN and AlN are 8% too narrow, and the other hybrids' 5 to 16% too wide. Oxides' gaps may be further off.", "relaxation_energies": "Missed. 20 were too large by 0.17 eV on average (53% of the measured mean), as an offset and not a factor, and the other hybrids' were larger still. In GaN about 0.07 eV of that comes from how the measured ones are defined. Changes within a host were good to 28%, and those over 0.1 eV had the right sign in 96% of pairs. Ten phonon energies were 37% too low, largely as they leave out the ions beyond the cell.", "light": "Missed. All 16 energies were too low, by 0.45 eV on average (17%; DD-r²SCAN's missed by 12% and HISS's by 11%) and by up to 1.3 in ZnO, though changes over 0.2 eV within a host all had the right sign. Ten widths in GaN were within 11% on average, but their order was unreliable.", "cross_sections": "Missed badly. 30 of 44 got a value. The 16 that release under three times their relaxation energy were off by a median factor of 10, and by up to 10⁵. The other 14 were off by a median factor of about 6,000, and by up to 10¹⁰ or more, nearly all too low, as were all 7 at attractive centres.", "barriers": "Missed. The cross-sections' own had a value for only 11, which missed by 0.02 eV on average, or as much as their size. Of the 16 classical barriers on the curves, 8 were under 0.1 eV, and the rest were 0.12 to 2.3 eV. So a high barrier or a small cross-section here doesn't show that the real capture is slow."}, "known_error": "A random sample, of 69 levels of 25 defects, was repeated in HSE06 in a cell about twice as large, at one k-point. In gaps over 2 eV the levels moved by 0.3% of the gap on average, the relaxation energies by 1.5% of their mean and the barriers by 5% of theirs. In narrower gaps those were 1.3%, 7% and 27%, the last mostly in a few cases. Cross-sections typically moved under twofold, but at worst by over 10⁵ (in Ge). By the later, fuller set of those repeats, about one in nine distances between the minima, and one in seven Huang–Rhys factors, moved by 10% or more. Searching 26 crossings in all coordinates changed their barriers by about 20% of their mean, and lowered 5 by over 0.1 eV. In a small cell, VASP's HSE06 repeated 172 sums of the two relaxation energies to 0.3% of their mean in the wider gaps, and to 0.5% in the narrower. In one more it ended in another electronic state, and was 55% higher. A barrier that rests on an extended curve is rough. Searching 47 defects again, with three times the random moves, found a state that was over 0.1 eV lower at 5 of their 154 stable charges (3%), all in oxides.", "definitions": "Q is the mass-weighted distance along the straight line from the higher charge's minimum (x = 0) to the lower's (x = 1). A charge's relaxation energy is its energy at the other's structure above its own minimum. Its phonon energy is from the cell's curvature along Q about that minimum, and its Huang–Rhys factor counts the phonons in its relaxation. A barrier on the curves is the least classical energy at which the two states meet, with the carrier at its band's edge. Tunnelling or a crossing off the line can make a real activation energy far lower, and a repulsive centre's field adds to it. Marcus's is (released − λ)²/4λ, for the mean relaxation energy λ, where the two are within twofold. A capture is inverted if it releases more than the final charge's relaxation energy. Light's energies are vertical ones, between the level and that band's edge. They're given where they lie in the gap and both charges keep the carrier on the defect, and don't show that it glows. A width is at half height, for a Gaussian. It takes one vibration along the line for all those in the cell, and so is narrower than they would give wherever soft and stiff ones both take part. A cross-section is for direct capture by many phonons alone, into one final structure, and is the coefficient over √(3kT/m), with the density-of-states mass. It leaves out capture through excited or hydrogen-like states, other vibrations, Auger capture and light, so a real one can be far larger. The carrier is taken to be in its band, though many oxides trap holes by themselves. A host's atom between the sites, with an empty site beside it, has sometimes just swung aside by about 1 Å, with its bonds whole. A small v is a vacancy.", "notes_with_values_in_HSE06_unless_they_name_another_method": ["In this host HSE06 traps a hole with no defect, about 0.11 eV from its band's edge. So a defect binds one only by as much as its level is deeper than that."], "band_gap_eV": {"HSE06": 5.72, "DD-r²SCAN": 6.58, "HISS": 6.58, "r²SCAN": 4.59}, "level_above_valence_band_eV": {"HSE06": 0.91, "DD-r²SCAN": 1.25, "HISS": 1.33, "r²SCAN": 0.35}, "distance_between_the_minima_u½Å": {"HSE06": 3.54, "DD-r²SCAN": 3.51, "HISS": 3.39, "r²SCAN": 3.81}, "longest_move_of_an_atom_Å": {"HSE06": 0.2, "DD-r²SCAN": 0.2, "HISS": 0.19, "r²SCAN": 0.23}, "part_of_each_relaxation_energy_from_ions_beyond_the_cell_eV": 0.28, "states": [{"charge": 2, "net_spin_μB": 0, "structure_in_HSE06": "One Hg lies 0.68 Å from a 7-fold site of Hf, with 4 O at 1.94 to 2.00 Å. Of the host's other atoms, these have drawn together: O–O from 2.79 to 1.45 Å.", "relaxation_energy_eV": {"HSE06": 1.05, "DD-r²SCAN": 1.1, "HISS": 1.22, "r²SCAN": 0.79}, "phonon_energy_meV": {"HSE06": 25, "DD-r²SCAN": 26, "HISS": 29, "r²SCAN": 21}, "Huang_Rhys_factor": {"HSE06": 34.0, "DD-r²SCAN": 35.0, "HISS": 36.0, "r²SCAN": 28.0}}, {"charge": 1, "net_spin_μB": 1, "structure_in_HSE06": "One Hg lies 0.48 Å from a 7-fold site of Hf, with 4 O at 2.05 to 2.18 Å. Of the host's other atoms, these have drawn together: O–O from 2.79 to 1.45 Å.", "relaxation_energy_eV": {"HSE06": 1.21, "DD-r²SCAN": 1.25, "HISS": 1.36, "r²SCAN": 1.01}, "phonon_energy_meV": {"HSE06": 24, "DD-r²SCAN": 24, "HISS": 27, "r²SCAN": 19}, "Huang_Rhys_factor": {"HSE06": 42.0, "DD-r²SCAN": 43.0, "HISS": 44.0, "r²SCAN": 41.0}}], "electron_capture": {"reaction": "Hg_Hf(+2) + e⁻ → Hg_Hf(+1)", "centre": "attractive", "energy_released_eV": {"HSE06": 4.81, "DD-r²SCAN": 5.33, "HISS": 5.25, "r²SCAN": 4.23}, "barrier_on_the_curves_eV": {"HSE06": "over 2.5", "DD-r²SCAN": "over 2.5", "HISS": "over 2.5", "r²SCAN": "over 2.5"}, "Marcus's_barrier_eV": {"HSE06": "over 2.5", "DD-r²SCAN": "over 2.5", "HISS": "over 2.5", "r²SCAN": "over 2.5"}, "emitted_light_eV": {"HSE06": 3.6, "DD-r²SCAN": 4.09, "HISS": 3.89, "r²SCAN": 3.22}, "its_width_at_0_K_eV": {"HSE06": 0.52, "DD-r²SCAN": 0.52, "HISS": 0.55, "r²SCAN": 0.47}, "absorbed_light_that_frees_the_carrier_eV": {"DD-r²SCAN": 6.43, "HISS": 6.47}, "doubts_on_the_cross_section": "In HSE06 the capture releases over three times its relaxation energy, where one vibration gives far too little, and other routes usually take over. An attractive centre often captures much faster through its hydrogen-like states.", "direct_multiphonon_cross_section_at_300_K_cm²": {"HSE06": "under 1e-24", "DD-r²SCAN": "under 1e-24", "HISS": "under 1e-24", "r²SCAN": "under 1e-24"}, "in_HSE06": {"coupling_eV_per_u½Å": 0.0048, "coupling_taken_at": "Hg_Hf(+1)", "Sommerfeld_factor_at_300_K": 21.0}}, "hole_capture": {"reaction": "Hg_Hf(+1) + h⁺ → Hg_Hf(+2)", "centre": "repulsive", "energy_released_eV": {"HSE06": 0.91, "DD-r²SCAN": 1.25, "HISS": 1.33, "r²SCAN": 0.35}, "barrier_on_the_curves_eV": {"HSE06": 0.01, "DD-r²SCAN": 0.01, "HISS": 0.0, "r²SCAN": 0.08}, "Marcus's_barrier_eV": {"HSE06": 0.01, "DD-r²SCAN": 0.0, "HISS": 0.0, "r²SCAN": 0.08}, "emitted_light_eV": {"DD-r²SCAN": 0.15, "HISS": 0.1}, "absorbed_light_that_frees_the_carrier_eV": {"HSE06": 2.12, "DD-r²SCAN": 2.49, "HISS": 2.69, "r²SCAN": 1.37}, "direct_multiphonon_cross_section_at_300_K_cm²": {"HSE06": 6.2e-18, "DD-r²SCAN": 6.7e-18, "HISS": 6.4e-18, "r²SCAN": 4.9e-19}, "its_range_among_the_hybrids_in_decades": 0.0, "in_HSE06": {"coupling_eV_per_u½Å": 0.01, "coupling_taken_at": "Hg_Hf(+2)", "Sommerfeld_factor_at_300_K": 0.0014, "coefficient_at_300_K_cm³_per_s": 4.1e-11, "cross_section_cm²": {"150 K": 9.9e-19, "450 K": 1.3e-17}, "its_activation_energy_near_300_K_eV": 0.06}}, "agreement_between_methods": {"the_level_lies": {"in the gap's lower half": "HSE06, DD-r²SCAN, HISS and r²SCAN"}, "the_lower_barrier_on_the_curves_is": {"the hole's": "HSE06, DD-r²SCAN, HISS and r²SCAN"}, "the_electron's_capture_is": {"inverted": "HSE06, DD-r²SCAN, HISS and r²SCAN"}, "the_hole's_capture_is": {"not inverted": "HSE06 and r²SCAN", "inverted": "DD-r²SCAN and HISS"}, "range_of_λ_among_the_hybrids_as_percent_of_its_mean": 14}, "atoms_in_HSE06": {"orbital_that_takes_the_carrier": "By Löwdin's projections at x = 0.5 and one k-point, which can make like atoms differ, it has 23% on Hg1 (mostly d), 18% on O1 (mostly p), 16% on O2 (mostly p), 15% on O4 (mostly p) and 12% on O3 (mostly p), and 2% on the half of the atoms that is furthest from the defect.", "bonds_and_near_distances_that_change_most_Å_from_+2_to_+1": ["O4–Hg1 2.005 → 2.185", "Hf1–O1 2.367 → 2.199", "O3–Hg1 1.978 → 2.094", "Hf3–O4 2.359 → 2.248", "O1–Hg1 1.944 → 2.052", "O3–Hf2 2.323 → 2.218"], "columns": "atom | place at x = 0, in Å from the defect's middle | move to x = 1, in Å | moments at x = 0 and 1, in μB | Bader charges likewise", "nearest_atoms": ["Hg1 | 0.00 0.00 0.00 | -0.08 -0.03 0.18 | 0.00 0.25 | 1.56 1.34", "O1 | 0.78 1.77 0.17 | 0.03 0.04 -0.14 | 0.00 0.21 | -1.07 -1.16", "O2 | 1.45 -0.91 0.95 | 0.08 -0.07 0.07 | 0.00 0.16 | -1.11 -1.19", "O3 | -0.97 -1.52 -0.80 | -0.06 -0.03 -0.09 | 0.00 0.10 | -1.17 -1.27", "O4 | -1.35 1.04 -1.05 | -0.10 0.07 -0.03 | 0.00 0.18 | -1.16 -1.25", "Hf1 | 0.16 2.32 -2.04 | 0.00 -0.05 0.03 | 0.00 0.00 | 2.77 2.77", "Hf2 | -2.12 -0.43 -2.50 | 0.02 0.02 0.03 | 0.00 0.00 | 2.77 2.77", "Hf3 | -2.51 2.65 0.23 | 0.02 -0.01 -0.03 | 0.00 0.00 | 2.78 2.79"]}, "curves_in_HSE06": {"columns": "x | Q in u½Å | the cell's energy in eV above its own minimum, of Hg_Hf(+2) | of Hg_Hf(+1). Brackets mark a point that the curve leaves out, as one charge's electrons are changing their state there or before it, and a dash one that wasn't obtained.", "points": ["-1.49 | -5.28 | 2.614 | 6.164", "-1.12 | -3.97 | 1.415 | 4.420", "-0.76 | -2.69 | 0.619 | 2.994", "-0.40 | -1.41 | 0.161 | 1.851", "0.00 | 0.00 | 0.000 | 0.922", "0.25 | 0.88 | 0.057 | 0.508", "0.50 | 1.77 | 0.216 | 0.221", "0.75 | 2.65 | 0.459 | 0.054", "1.00 | 3.54 | 0.765 | 0.000", "1.40 | 4.95 | 1.329 | 0.130", "1.87 | 6.61 | (1.970) | 0.581", "2.37 | 8.38 | – | 1.379", "2.93 | 10.36 | – | 2.427"]}, "host_crystal": {"primitive_cell_Å": ["5.1136 0.0000 -0.0068", "0.0000 5.1816 0.0000", "-0.8647 0.0000 5.2237"], "supercell_matrix": [[-1, 2, -1], [1, 2, 1], [2, -1, -1]], "nearest_image_Å": 12.4, "means_over_directions_in_r²SCAN": {"optical_permittivity": 4.55, "static_permittivity": 17.6, "mean_longitudinal_optical_phonon_meV": 83}, "masses_of_one_band_and_valley_in_HSE06": {"electron": {"density_of_states": 1.6, "harmonic_mean": 1.3}, "hole": {"density_of_states": 3.1, "harmonic_mean": 2.7}}}, "run_times": ["HSE06 relaxation and search for lower electronic states in our DFT code, 3 runs (144 atoms): 29 to 34 s each on one H200.", "HSE06 in our DFT code: both charges' relaxations, the points of both curves, and the searches for lower electronic states (144 atoms): 230 s on one H200.", "HSE06 relaxation of the perfect supercell, and band edges in the primitive cell, in our DFT code (144 atoms): 19 s on one H200.", "HSE06 electron–phonon couplings with the band edges in our DFT code (144 atoms): 141 s on one H200.", "DD-r²SCAN in our DFT code: both charges' relaxations, the points of both curves, and the searches for lower electronic states (144 atoms): 305 s on one H200.", "DD-r²SCAN relaxation of the perfect supercell, and band edges in the primitive cell, in our DFT code (144 atoms): 17 s on one H200.", "HISS in our DFT code: both charges' relaxations, the points of both curves, and the searches for lower electronic states (144 atoms): 387 s on one H200.", "HISS relaxation of the perfect supercell, and band edges in the primitive cell, in our DFT code (144 atoms): 49 s on one H200.", "r²SCAN in our DFT code: both charges' relaxations, the points of both curves, and the searches for lower electronic states (144 atoms): 1,524 s on 32 vCPUs (AMD EPYC).", "r²SCAN relaxation of the perfect supercell, and band edges in the primitive cell, in our DFT code (144 atoms): 20 s on 32 vCPUs (AMD EPYC)."]}